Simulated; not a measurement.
{"fragment": "CHCC", "formula": "C3H", "covered_by": "Si*, 18 in the cell, or 16.1 a nm²", "face": "CoSi₂(111)", "about": "Part of a network of reactions for the thermal atomic layer deposition of CoSi2 on itself. The slab was cut from the crystal at rev-vdW-DF2's lattice (a = 5.349 Å), and is 10.7 Å thick, with its lowest 50% of atoms held and Si outermost. In rev-vdW-DF2 it had the lowest surface energy of 18 endings of 9 low-index faces that aren't polar, each in its smallest cell, at chemical potentials midway between those of the film's equilibria with its two neighbouring solids. In rev-vdW-DF2's tests of this slab with Cl, CO and an adatom, a finer k-mesh than the energies' moved an energy of adsorption by up to 0.02 eV (1.6%), a wider cell (where the site was the same) by 0.01 eV (1.2%), and more held layers by 0.09 eV (7.5%), where the percentages are of those energies' mean size.", "method": "Plane-wave PAW DFT in our DFT code. rev-vdW-DF2 made the structures and vibrations, from starts that learned potentials proposed, and r²SCAN+rVV10, optB88-vdW and RPBE are single points on those structures. optB88-vdW is close kin to rev-vdW-DF2, so their agreement shows little. RPBE has no dispersion, so it binds large fragments too weakly, to the slab and to each other. A star marks what is adsorbed. Energies are electronic, with no zero-point energy unless they say so. PET-MAD ran with D3 dispersion. The slab is Co36Si72, with its lowest 54 atoms held, in a cell of 1.12 nm² by 30 Å, with a dipole correction. Its k-mesh is 2×2 shifted for structures and 3×3 shifted for energies, which are extrapolated from a Gaussian smearing of 0.2 eV. Each energy had a search for lower electronic states. rev-vdW-DF2's also tested for a magnet, and the other methods have spin only where it found one. In a bond or a structure the slab's atoms are marked (s) and the layer's (l), and z is from the slab's highest atom under the layer alone. Atoms count as bonded within 1.22 times the sum of their covalent radii plus 0.1 Å, and hollows of different stacking aren't told apart. Wavenumbers are with the slab held still, so by the reduced mass the stretch of a bond to one of its atoms is too low, by up to about half where that atom is much the lighter. The layer is held still too, so the stretch of a heavy atom's bond to one of its light atoms can be several times too low. The layer serves as the surface. Its atoms stay near their places in the lowest arrangement found in which all touch the slab, and none of the slab's moves by over about 1.8 Å. Each energy is taken against that layer alone. Whatever the equation names is added to the whole layer. Whether such a layer would form, or last at a process's temperature, isn't tested here.", "the_layer_alone_in_rev-vdW-DF2": {"copies_by_their_bonds": {"Si to 1 Si": 9, "Si to 1 Co and 3 Si": 9}, "contacts_of_bonding_length_between_copies": {"Si–Si": 27}}, "known_errors": ["Against 9 binding energies of H, O and small molecules on Ru, Rh and Ir, derived from measurements, the mean absolute error was 0.33 eV (29% of the mean size) in rev-vdW-DF2, 0.49 (43%) in r²SCAN+rVV10, 0.33 (29%) in optB88-vdW and 0.29 (25%) in RPBE. In rev-vdW-DF2, all of them were too strong. RPBE's error is mostly that of NH₃ and two alkanes, which it binds too weakly or not at all. In rev-vdW-DF2, 7 differences between them of over 0.2 eV (0.61 on average) were 25% off, and 100% had the right sign. So rev-vdW-DF2 missed our pass mark (0.2 eV and 25%, with differences under 50% off and 85% right in sign). Trends between faces are barely tested. No measured case had a halogen, a precursor or a large ligand, or was on Mo or a compound.", "That check is of clean faces. Among spectators only two values were checked, water's binding among O on Ru and CO's barrier to burning among O on Rh (with 0.44 of a layer, against the measured 0.5), and the mean absolute error was 0.18 eV (20% of the mean size) in rev-vdW-DF2, 0.33 (37%) in r²SCAN+rVV10, 0.18 (21%) in optB88-vdW and 0.27 (30%) in RPBE. These are too few for a pass.", "A lower arrangement may exist. A fragment that is no step's reactant has seldom had such a start.", "Of 161 random states and tops on covered faces, a search twice as long from another seed found one lower by over 0.1 eV for 29 (18%), by 1.12 eV at most, and only a higher one for 25. It found one for 1 of the 2 that had none.", "In 14 random cases with no spin in the narrower cells, VASP's r²SCAN+rVV10 gave the saddles' heights over their two ends within 0.008 eV of this program's on average (1.0% of their mean size), and 0.04 eV at worst."], "search": "The learned potential PET-MAD relaxed 112 starts, and then 64 changes to the lowest. Another learned potential relaxed the lowest again, with more starts. DFT relaxed 3 of the proposed structures.", "reaction": "3 CH4(g) → CHCC* + 5.5 H2(g)", "its_energy_eV": {"covered": {"rev-vdW-DF2": 5.8, "r²SCAN+rVV10": 6.24, "optB88-vdW": 5.71, "RPBE": 6.55, "range": "0.84 eV, 14% of their mean size (0.53 eV without RPBE)", "signs": "agree"}, "clean": {"rev-vdW-DF2": 5.07, "r²SCAN+rVV10": 5.43, "optB88-vdW": 5.17, "RPBE": 5.99}}, "rise_from_the_clean_face_eV": {"rev-vdW-DF2": 0.73, "r²SCAN+rVV10": 0.81, "optB88-vdW": 0.55, "RPBE": 0.56, "range": "0.26 eV, 39% of their mean size (0.26 eV without RPBE)", "signs": "agree"}, "in_rev-vdW-DF2": {"bonded": "C to 2 Si; C to 1 Si", "bonded_on_the_clean_face": "C to 2 Co and 2 Si; C to 1 Co and 1 Si (×2)", "bonds_to_the_slab_Å": {"C1–Si(l)": [1.98, 1.99], "C3–Si(l)": [1.9]}, "own_bonds_Å": {"C1–C2": 1.31, "C2–C3": 1.32, "C3–H4": 1.09}, "bader_charge_e": -1.78, "bader_charges_e": {"C1": -0.99, "C2": -0.3, "C3": -0.59, "H4": 0.1}, "work_function_eV": {"the_layer_alone": 5.13, "with_it": 4.76}, "structure_Å": "C1 0.00 0.00 3.76; C2 1.02 0.59 4.33; C3 2.16 1.25 4.37; H4 2.74 1.57 5.24; Si(l) -1.10 1.18 2.60; Si(l) 0.46 -1.54 2.60; Si(l) 2.59 1.50 2.54"}, "run_times": ["a search for a fragment's layers with the learned potential PET-MAD (134 atoms): 4,875 s on 16 vCPUs (AMD EPYC).", "anneals by molecular dynamics, and relaxations with a learned potential, and not DFT (126 atoms): 145 s on one shared H100.", "relaxations with a learned potential, and not DFT, 2 runs (126 to 130 atoms): 2 to 15 s each on one shared H100.", "rev-vdW-DF2 relaxation of a slab in our DFT code, 6 runs (126 to 130 atoms): 52 to 120 s each on 16 vCPUs (AMD EPYC).", "rev-vdW-DF2 single point on a slab in our DFT code, with a search for lower electronic states, 4 runs (126 to 130 atoms): 33 to 470 s each on 16 vCPUs (AMD EPYC).", "a search for a fragment's poses with the learned potential PET-MAD (130 atoms): 927 s on 16 vCPUs (AMD EPYC).", "r²SCAN+rVV10 single point on a slab in our DFT code, with a search for lower electronic states, 2 runs (126 to 130 atoms): 220 to 431 s each on 16 vCPUs (AMD EPYC, Intel Xeon).", "optB88-vdW single point on a slab in our DFT code, with a search for lower electronic states, 2 runs (126 to 130 atoms): 64 to 110 s each on 16 vCPUs (AMD EPYC, Intel Xeon).", "RPBE single point on a slab in our DFT code, with a search for lower electronic states, 2 runs (126 to 130 atoms): 45 to 60 s each on 16 vCPUs (AMD EPYC).", "rev-vdW-DF2 force constants of an adsorbate by finite differences in our DFT code (130 atoms): 432 s on 16 vCPUs (AMD EPYC)."]}